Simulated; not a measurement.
{"formula": "CrAsS", "space_group": "P2_13", "property": "relaxed structure and formation energy", "method": {"name": "r²SCAN", "program": "dft", "known_error": "On compounds other than oxides and halides in our tests, it missed measured formation enthalpies by 0.06 eV per atom and volumes by 1.6% on average. Its competing phases and elements may have used one too. Put on one zero, their energies agreed within 0.13 meV per atom in nine of ten, but about one magnetic run in fifty ended in another state."}, "notes": ["A learned potential took the relaxation's first steps, and DFT finished it. No distortion of lower symmetry was looked for, except any that an order of spins or orbitals brings, so the crystal may be unstable against one.", "The hull is built from a list of measured and predicted phases of these elements, in the same method. Most of those were relaxed by a learned potential and then loosely by DFT, which in a few left the potential's cell as it was.", "In our tests the cohesive energies of 22 transition metals missed by 0.4 eV per atom on average, and a compound carries its elements' errors in proportion.", "Our list of phases has no other structure of this formula, so none was compared.", "r²SCAN can choose the wrong magnetic order, or give one to a crystal that really has none."], "caution": "Some of these results are doubtful; see the notes after them.", "values": {"formation_energy_eV_per_atom": -0.602, "energy_above_hull_meV_per_atom": 70, "cohesive_energy_eV_per_atom": 3.71, "band_gap_eV": 1.37, "gap_is_direct": false, "least_direct_gap_eV": 1.67, "density_g_per_cm3": 5.01, "volume_Å3_per_atom": 17.57, "magnetic_order": "ferromagnetic", "kind_of_order_is_decided_in_this_method": true, "net_moment_μB_per_formula_unit": 3.0, "dimensions_of_bonding": 3, "is_polar": false, "nearest_neighbours_Å": {"As–S": 2.29, "Cr–S": 2.46}, "neighbours": {"Cr": "3 S at 2.46 Å and 3 As at 2.53 Å [CrS₃As₃ octahedron, angles 85 to 96°]", "As": "1 S at 2.29 Å and 3 Cr at 2.53 Å", "S": "1 As at 2.29 Å and 3 Cr at 2.46 Å"}, "lowest_mixture_of_other_formulas": [{"formula": "Cr2S3", "space_group": "R-3", "share_of_atoms": 0.556, "formation_energy_eV_per_atom": -1.044, "structure_is_from": "the Materials Project"}, {"formula": "CrAs2", "space_group": "Pnnm", "share_of_atoms": 0.333, "formation_energy_eV_per_atom": -0.276, "structure_is_by_analogy": true}, {"formula": "As", "share_of_atoms": 0.111}], "energy_above_that_mixture_meV_per_atom": 70}, "structure": {"cell": {"a": 5.951}, "sites": [["Cr", "4a", 0.2578, 0.2578, 0.2578], ["As", "4a", 0.6357, 0.6357, 0.6357], ["S", "4a", 0.8582, 0.8582, 0.8582]], "relaxed_in": "r²SCAN", "before_relaxation": {"source": "a guess, made by putting other elements into a known structure and scaling its cell", "space_group": "P2_13", "cell": {"a": 5.932}, "sites": [["Cr", "4a", 0.2556, 0.2556, 0.2556], ["As", "4a", 0.6318, 0.6318, 0.6318], ["S", "4a", 0.8651, 0.8651, 0.8651]]}}, "notes_on_the_results": {"notes": ["Through its 3 S, Cr shares corners with 6 Cr (Cr–S–Cr 115°). That count leaves out As.", "The formation energy is relative to antiferromagnetic bcc Cr, black As (not its usual form) and orthorhombic S₈.", "The band gap runs from the top of the valence bands at a point near k = (0.34, 0.33, 0) in the minority spin to the bottom of the conduction bands at a point near k = (0.47, 0.47, 0.47) in the other. The least direct gap within one spin lies at a point near k = (0.39, 0.32, 0.01). Here k is in the reciprocal axes of the conventional cell.", "Without a U, the gap in r²SCAN of a compound with moments on an open d shell can be several times too narrow."]}, "run_times": {"relaxation_and_ground_state": ["The learned potential PET-OMat, first guess at the structure, which DFT may not use (12 atoms): 8 s on 4 vCPUs (Intel Xeon).", "r²SCAN single point, 7 runs: from 8 s (12 atoms, 54 k-points, light settings) to 26 s (12 atoms, 250 k-points, spin-polarised) on 4 vCPUs (AMD EPYC), summing to 1.9 min.", "r²SCAN single point, 9 runs (spin-polarised): from 12 s (24 atoms, 32 k-points, light settings) to 60 s (48 atoms, 49 k-points) on 16 vCPUs (AMD EPYC), summing to 3.1 min.", "r²SCAN relaxation (12 atoms, 54 k-points, spin-polarised, 5 steps): 18 s on 4 vCPUs (AMD EPYC).", "r²SCAN relaxation, 3 runs (spin-polarised): from 15 s (12 atoms, 54 k-points, 5 steps) to 23 s (24 atoms, 24 k-points, 5 steps) on 16 vCPUs (AMD EPYC), summing to 61 s.", "r²SCAN single point with band energies, 3 runs (12 atoms, 250 k-points, spin-polarised): from 13 s (bands at 25 k-points) to 15 s (bands at 32 k-points) on 16 vCPUs (AMD EPYC), summing to 42 s.", "r²SCAN single point with band energies, 2 runs (12 atoms, 250 k-points, spin-polarised): 27 s (bands at 7 k-points) and 34 s (bands at 14 k-points) on 4 vCPUs (AMD EPYC).", "Together these used 91 vCPU-minutes."]}}